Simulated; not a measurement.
{"step": "Mo(CH2CHCH2)Cp(CO)2* → Mo(CH2CHCH)Cp(CO)2* + H*", "covered_by": "CH2CHCH2*, 5 in the cell, or 2.9 a nm²", "abbreviations": {"Cp": "cyclopentadienyl, C5H5"}, "face": "Mo(110)", "about": "Part of a network of reactions for the thermal atomic layer deposition of Mo on itself. The slab was cut from the crystal at rev-vdW-DF2's lattice (a = 3.149 Å), and is 6.7 Å thick, with its lowest 50% of atoms held. In rev-vdW-DF2's tests of this slab with Cl, CO and an adatom, a finer k-mesh than the energies' moved an energy of adsorption by up to 0.03 eV (1.5%), a wider cell (where the site was the same) by 0.02 eV (0.8%), and more held layers by 0.02 eV (0.9%), where the percentages are of those energies' mean size. ", "method": "Plane-wave PAW DFT in our DFT code. rev-vdW-DF2 made the structures and vibrations, from starts that learned potentials proposed, and r²SCAN+rVV10, optB88-vdW and RPBE are single points on those structures. optB88-vdW is close kin to rev-vdW-DF2, so their agreement shows little. RPBE has no dispersion, so it binds large fragments too weakly, to the slab and to each other. A star marks what is adsorbed. Energies are electronic, with no zero-point energy unless they say so. PET-MAD ran with D3 dispersion. The slab is Mo100, with its lowest 50 atoms held, in a cell of 1.75 nm² by 25 Å, with a dipole correction. Its k-mesh is 2×2 shifted for structures and 3×3 for energies, which are extrapolated from a Gaussian smearing of 0.2 eV. Each energy had a search for lower electronic states. rev-vdW-DF2's also tested for a magnet, and the other methods have spin only where it found one. In a bond or a structure the slab's atoms are marked (s) and the layer's (l), and z is from the slab's highest atom under the layer alone. Atoms count as bonded within 1.22 times the sum of their covalent radii plus 0.1 Å, and hollows of different stacking aren't told apart. Wavenumbers are with the slab held still, so by the reduced mass the stretch of a bond to one of its atoms is too low, by up to about half where that atom is much the lighter. The layer is held still too, so the stretch of a heavy atom's bond to one of its light atoms can be several times too low. The layer's copies are spectators, and whatever the equation names is added to them. Every structure has that same count, which stay whole on the slab but are arranged anew, and its energy is taken against the layer alone, as its own search arranged it, which needn't be the lowest way. What is added can squeeze the spectators into the rest of a small cell, which can cost more than on a wide face at this coverage. Only a metal atom that is added, bare or in a complex, may bond to spectators, and not if one of its ligands is their like. Any other bond to one counts as another species, and so as another step. Whether such a layer would form, or last at a process's temperature, isn't tested here. Each reactant and product is at its lowest found, in a cell of its own with the whole layer. But Mo(CH2CHCH2)Cp(CO)2* was sought by landing the free molecule, so a lower form may lie behind a barrier. A path may pass through such a form, and the values still count from the given one.", "the_layer_alone_in_rev-vdW-DF2": {"copies_by_their_bonds": {"C to 1 Mo; C to 2 Mo; C to 3 Mo; H to 1 Mo (×2)": 5}}, "search": "The learned potential PET-MAD began 18 scans and 40 guesses with the bonds half made, tried tops in 64 further arrangements of the spectators, and refined the lowest. DFT tried 4 of its lowest paths, and a lower one may exist. Moves between sites, of the spectators too, are taken to be faster than the step.", "known_errors": ["Against 15 barriers of small molecules on Ru, Rh, Ir and NiAl, derived from measurements (three are those of functionals that match molecular beams, one of them RPBE), the mean absolute error was 0.41 eV (46% of the mean size) in rev-vdW-DF2, 0.50 (55%) in r²SCAN+rVV10, 0.35 (39%) in optB88-vdW and 0.16 (18%) in RPBE. On average rev-vdW-DF2 put the 7 from the gas 0.56 eV (77%) too low, the 5 splittings on the surface 0.29 eV (31%) too low and the 3 recombinations 0.28 eV (22%) too high. In rev-vdW-DF2, 29 differences between them of over 0.2 eV (0.87 on average) were 58% off, and 86% had the right sign. So rev-vdW-DF2 missed our pass mark (0.2 eV and 25%, with differences under 50% off and 85% right in sign). RPBE met it. Trends between faces are barely tested. No measured case had a halogen, a precursor or a large ligand, or was on Mo or a silicide.", "In all 26 whole reactions that were checked against tabulated enthalpies (of metal halides, carbonyls and RuO₄), all four methods put the way from the gaseous precursor to the film too far uphill, by a mean 1.6 to 1.9 eV a molecule (47% to 57% of the mean size). Their spread doesn't show this error, and how it's shared among the steps is unknown.", "That check is of clean faces. Among spectators only two values were checked, water's binding among O on Ru and CO's barrier to burning among O on Rh (with 0.44 of a layer, against the measured 0.5), and the mean absolute error was 0.18 eV (20% of the mean size) in rev-vdW-DF2, 0.33 (37%) in r²SCAN+rVV10, 0.18 (21%) in optB88-vdW and 0.27 (30%) in RPBE. These are too few for a pass.", "A lower arrangement may exist. A fragment that is no step's reactant has seldom had such a start.", "Of 161 random states and tops on covered faces, a search twice as long from another seed found one lower by over 0.1 eV for 29 (18%), by 1.12 eV at most, and only a higher one for 25. It found one for 1 of the 2 that had none.", "In 14 random cases with no spin in the narrower cells, VASP's r²SCAN+rVV10 gave the saddles' heights over their two ends within 0.008 eV of this program's on average (1.0% of their mean size), and 0.04 eV at worst."], "outcome": "On the lowest proposed path DFT couldn't converge this step's saddle, so the barrier is only an estimate, which may be too high or too low. The top is no stationary point: DFT relaxed it with its reacting coordinates held where PET-MAD's path was highest, and with springs on any other bond within the adsorbate that was about to part. ", "top_above_the_reactants_eV": {"clean": {"rev-vdW-DF2": 0.46, "r²SCAN+rVV10": 0.46, "optB88-vdW": 0.51, "RPBE": 0.54}}, "top_above_the_free_molecule_eV": {"clean": {"rev-vdW-DF2": -4.71, "r²SCAN+rVV10": -5.28, "optB88-vdW": -4.35, "RPBE": -1.79}}, "entrance": "PET-MAD pressed the molecule through the layer onto the slab and lifted it off in several ways, and DFT relaxed only the highest point of the lowest one or two, with the height of its centre held and springs that keep its bonds from stretching far, which can raise it. A point whose layer then moved by over 0.8 Å is passed over, so the easiest way in may be lower. It lay 4.6 Å from the slab, and at -0.05 eV against the free molecule in rev-vdW-DF2. So no clear barrier over the gas was seen, but the potential may hide one further in.", "in_rev-vdW-DF2": {"apart": {"Mo(CH2CHCH2)Cp(CO)2*": "Mo to 4 Mo; C to 2 Mo (×2); C to 1 Mo; C to 3 Mo (×2); O to 1 Mo; O to 2 Mo"}, "at_the_top": {"bonds_to_the_slab_Å": {"Mo1–Mo(s)": [2.7, 2.96, 3.16, 3.26], "C2–Mo(s)": [2.31, 2.45, 2.45], "H3–Mo(s)": [2.07], "C5–Mo(s)": [2.29], "C7–Mo(s)": [2.14, 2.37], "H8–Mo(s)": [1.8], "C20–Mo(s)": [2.1, 2.27, 2.37], "O21–Mo(s)": [2.13, 2.33], "C22–Mo(s)": [2.17, 2.2, 2.36], "O23–Mo(s)": [2.12]}, "own_bonds_Å": {"C2–H3": 1.16, "Mo1–C5": 2.56, "C2–C5": 1.51, "C5–C7": 1.44, "Mo1–C10": 2.4, "Mo1–C12": 2.37, "C10–C12": 1.41, "Mo1–C14": 2.33, "C12–C14": 1.43, "Mo1–C16": 2.36, "C14–C16": 1.43, "Mo1–C18": 2.4, "C10–C18": 1.43, "C16–C18": 1.42, "Mo1–C20": 2.08, "C20–O21": 1.37, "Mo1–C22": 2.1, "C22–O23": 1.33}, "bader_charge_e": -3.06, "bader_charges_e": {"Mo1": 1.12, "C2": -0.43, "C5": -0.29, "C7": -0.46, "C10": -0.14, "C12": -0.09, "C14": -0.12, "C16": -0.1, "C18": -0.14, "C20": -0.26, "O21": -1.1, "C22": -0.15, "O23": -1.11}, "work_function_eV": {"the_layer_alone": 3.57, "with_it": 3.46}, "wavenumbers_cm-1": "932i 58 87 96 124 142 164 171 190 247 254 261 277 312 330 338 339 355 373 397 407 413 439 465 520 529 572 581 588 603 659 720 786 797 806 815 819 827 902 913 921 994 997 1005 1038 1047 1051 1053 1094 1116 1133 1167 1245 1253 1346 1355 1357 1411 1427 1602 2345 2931 2945 3068 3122 3134 3137 3155 3164", "to_the_nearest_spectators_Å": ["H4–H(l) 1.74", "O23–H(l) 2.00", "O21–H(l) 2.33"], "structure_Å": "Mo1 0.00 0.00 2.23; C2 -1.25 -3.49 1.68; H3 -2.22 -4.07 1.90; H4 -0.50 -4.02 2.30; C5 -1.47 -2.10 2.22; H6 -1.26 -2.02 3.29; C7 -2.61 -1.40 1.68; H8 -3.58 -2.66 1.43; H9 -2.99 -0.59 2.33; C10 0.26 -0.70 4.52; H11 0.32 -1.75 4.80; C12 1.37 0.11 4.16; H13 2.41 -0.21 4.11; C14 0.89 1.41 3.86; H15 1.49 2.25 3.52; C16 -0.53 1.41 4.05; H17 -1.19 2.26 3.90; C18 -0.92 0.11 4.45; H19 -1.93 -0.21 4.66; C20 -0.75 1.71 1.31; O21 -1.07 2.99 1.66; C22 1.94 -0.05 1.45; O23 3.11 0.34 1.95; Mo(s) -0.95 -1.72 0.02; Mo(s) -1.95 0.76 -0.12; Mo(s) 1.73 -1.70 0.06; Mo(s) 0.82 0.96 -0.15; Mo(s) -2.77 -4.24 -0.09; Mo(s) -0.06 -4.26 -0.15; Mo(s) -3.75 -1.72 -0.10; Mo(s) 0.01 3.45 -0.12; Mo(s) -2.71 3.37 0.05; Mo(s) 3.52 0.82 -0.07; H(l) 0.91 -5.02 2.52; H(l) 4.75 1.40 2.37; H(l) -3.16 3.82 2.24"}}, "notes": ["In RPBE the reactant lies above the free molecule at this structure, so barriers and rates from that state mean little there."], "doubts": ["Some of these results are doubtful; see the notes after them."], "notes_on_the_results": {"doubts": ["In rev-vdW-DF2 1 of 4 starts of Mo(CH2CHCH2)Cp(CO)2* didn't stay as they were. The lowest of those became MoCp(CO)2* + CH2CHCH2*, 0.14 eV below the given state, which may be short-lived.", "On PET-MAD 19 of 112 starts of Mo(CH2CHCH2)Cp(CO)2* on the clean face broke up, so it may split as it lands. Its state is only the lowest that stayed whole."]}, "run_times": ["a search for a fragment's layers with the learned potential PET-MAD (188 atoms): 5,809 s on 16 vCPUs (Intel Xeon).", "anneals by molecular dynamics, and relaxations with a learned potential, and not DFT (140 atoms): 139 s on one shared H100.", "relaxations with a learned potential, and not DFT (140 atoms): 2 s on one shared H100.", "rev-vdW-DF2 relaxation of a slab in our DFT code, 5 runs (140 atoms): 140 to 837 s each on 16 vCPUs (AMD EPYC, Intel Xeon).", "rev-vdW-DF2 single point on a slab in our DFT code, with a search for lower electronic states, 2 runs (140 atoms): 127 to 727 s each on 16 vCPUs (AMD EPYC, Intel Xeon).", "a search for a fragment's poses with the learned potential PET-MAD (123 atoms): 1,533 s on 16 vCPUs (AMD EPYC).", "a search for a step's saddles with the learned potential PET-MAD, 2 runs (123 to 163 atoms): 2,184 to 2,807 s each on 16 vCPUs (AMD EPYC).", "a search for a fragment's poses among spectators with the learned potential PET-MAD (163 atoms): 1,468 s on 16 vCPUs (AMD EPYC).", "rev-vdW-DF2 search for a saddle and its ends in our DFT code, with the learned potential PET-MAD choosing the steps (163 atoms): 5,233 s on 16 vCPUs (AMD EPYC).", "r²SCAN+rVV10 single point on a slab in our DFT code, with a search for lower electronic states, 2 runs (140 to 163 atoms): 433 to 908 s each on 16 vCPUs (AMD EPYC, Intel Xeon).", "optB88-vdW single point on a slab in our DFT code, with a search for lower electronic states, 2 runs (140 to 163 atoms): 174 to 305 s each on 16 vCPUs (AMD EPYC, Intel Xeon).", "RPBE single point on a slab in our DFT code, with a search for lower electronic states, 2 runs (140 to 163 atoms): 87 to 99 s each on 16 vCPUs (AMD EPYC).", "a run of our DFT code that needed more memory (163 atoms): 286 s on 16 vCPUs (AMD EPYC).", "rev-vdW-DF2 single point on a slab in our DFT code, with a search for lower electronic states (163 atoms): 449 s on 32 vCPUs (AMD EPYC).", "rev-vdW-DF2 force constants of an adsorbate by finite differences in our DFT code, 4 runs (163 atoms): 1,369 to 4,358 s each on 16 vCPUs (AMD EPYC, Intel Xeon)."]}